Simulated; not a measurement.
{"step": "CHCHCHCC* → CHCHCH* + C2*", "face": "δ-Ni₂Si(100)", "about": "Part of a network of reactions for the thermal atomic layer deposition of Ni2Si on itself. The slab was cut from the crystal at rev-vdW-DF2's lattice (a = 5.016, b = 3.715, c = 7.040 Å), and is 6.9 Å thick, with its lowest 44% of atoms held and Ni outermost. In rev-vdW-DF2 it had the lowest surface energy, by only 1 to 3%, of 57 endings of 9 low-index faces that aren't polar, each in its smallest cell, at chemical potentials midway between those of the film's equilibria with its two neighbouring solids. In rev-vdW-DF2's tests of this slab with Cl, CO and an adatom, a finer k-mesh than the energies' moved an energy of adsorption by up to 0.007 eV (0.5%), a wider cell (where the site was the same) by 0.009 eV (0.7%), and more held layers by 0.07 eV (5.0%), where the percentages are of those energies' mean size. The film is taken to be this form of the crystal, though it may grow in another, or be amorphous.", "method": "Plane-wave PAW DFT in our DFT code. rev-vdW-DF2 made the structures and vibrations, from starts that learned potentials proposed, and r²SCAN+rVV10, optB88-vdW and RPBE are single points on those structures. optB88-vdW is close kin to rev-vdW-DF2, so their agreement shows little, and RPBE has no dispersion, so it binds large fragments too weakly. A star marks what is adsorbed. Each fragment is alone in its cell on a clean face, where a film that grows is crowded and rough. Energies are electronic, with no zero-point energy unless they say so. The slab is Ni48Si24, with its lowest 32 atoms held, in a cell of 1.05 nm² by 22.5 Å, with a dipole correction. Its k-mesh is 2×2 shifted for structures and 3×3 for energies, which are extrapolated from a Gaussian smearing of 0.2 eV. Each energy had a search for lower electronic states. rev-vdW-DF2's also tested for a magnet, and the other methods have spin only where it found one. Wavenumbers are with the slab held still, so by the reduced mass the stretch of a bond to one of its atoms is too low, by up to about half where that atom is much the lighter. Reactants and products are each at their lowest found, and apart, from runs that aren't among those timed here. Atoms count as bonded within 1.22 times the sum of their covalent radii plus 0.1 Å, and hollows of different stacking aren't told apart.", "search": "The learned potential PET-MAD began 18 scans and 40 guesses with the bonds half made, and refined the lowest, which it also tried at 24 other places. Another learned potential climbed from 32 copies of the lowest tops. DFT tried 1 of the lowest paths, and a lower one may exist. Moves between sites and conformers are taken to be faster than the step. One calculator jumped between all these structures, which is the likely cause of any warning on its trajectory's energy.", "known_errors": ["Against 15 barriers of small molecules on Ru, Rh, Ir and NiAl, derived from measurements (three are those of functionals that match molecular beams, one of them RPBE), the mean absolute error was 0.41 eV (46% of the mean size) in rev-vdW-DF2, 0.50 (55%) in r²SCAN+rVV10, 0.35 (39%) in optB88-vdW and 0.16 (18%) in RPBE. On average rev-vdW-DF2 put the 7 from the gas 0.56 eV (77%) too low, the 5 splittings on the surface 0.29 eV (31%) too low and the 3 recombinations 0.28 eV (22%) too high. In rev-vdW-DF2, 29 differences between them of over 0.2 eV (0.87 on average) were 58% off, and 86% had the right sign. So rev-vdW-DF2 missed our pass mark (0.2 eV and 25%, with differences under 50% off and 85% right in sign). RPBE met it. Trends between faces are barely tested. No measured case had a halogen, a precursor or a large ligand, or was on Mo or a silicide.", "A random 162 steps were searched again on PET-MAD alone, about three times as hard and from another seed. In rev-vdW-DF2 its top was over 0.1 eV lower (about 14% of a typical barrier) in 24, and that much higher in 11. Only 10 of the lower ones were converged saddles that lead to the products, and those were at most 0.5 eV lower.", "As a test of the program alone, VASP made r²SCAN+rVV10 single points on the same structures for 1099 steps of smaller fragments without spin. Its barriers differed from our DFT code's by a mean 0.004 eV (0.6% of their mean size), and by at most 0.03."], "outcome": "The top is a saddle that was converged on DFT's forces, with a negative curvature along its mode. DFT relaxations from its two sides gave the structures before and after it. Those could stop at 0.05 eV/Å, so either may be a shelf and no true minimum.", "top_above_the_reactants_eV": {"rev-vdW-DF2": 1.33, "r²SCAN+rVV10": 1.47, "optB88-vdW": 1.34, "RPBE": 1.22, "range": "0.25 eV, 19% of their mean size (0.14 eV without RPBE)"}, "reaction_energy_eV": {"rev-vdW-DF2": 0.35, "r²SCAN+rVV10": 0.33, "optB88-vdW": 0.4, "RPBE": 0.22, "range": "0.18 eV, 55% of their mean size (0.07 eV without RPBE)", "signs": "agree"}, "rates": {"about": "By transition-state theory, at kT/h over the highest in free energy of the top and the two sides, with no tunnelling, diffusion or count of equivalent paths. Where two fragments meet, a constant is per site, and is to be multiplied by both coverages. The adsorbate's atoms vibrate harmonically on a rigid slab, with imaginary modes and those under 50 cm⁻¹ raised to that, which understates the entropy of what is loosely bound.", "°C": [200, 300, 400], "forward": {"rev-vdW-DF2_zero_point_change_to_the_top_eV": -0.11, "rev-vdW-DF2_prefactor_over_the_top_at_300_°C_per_s": "6.9e+12", "log10_rate_constant_per_s": {"rev-vdW-DF2": [-0.2, 2.1, 3.8], "r²SCAN+rVV10": [-1.8, 0.8, 2.7], "optB88-vdW": [-0.3, 2.0, 3.7], "RPBE": [0.9, 3.1, 4.6], "range": [2.7, 2.3, 1.9], "range_without_RPBE": [1.6, 1.3, 1.1]}}, "backward": {"rev-vdW-DF2_zero_point_change_to_the_top_eV": -0.02, "rev-vdW-DF2_prefactor_over_the_top_at_300_°C_per_s": "4.3e+12", "log10_rate_constant_per_s": {"rev-vdW-DF2": [2.4, 4.2, 5.5], "r²SCAN+rVV10": [0.7, 2.8, 4.3], "optB88-vdW": [2.8, 4.5, 5.8], "RPBE": [2.2, 4.0, 5.3], "range": [2.1, 1.7, 1.5], "range_without_RPBE": [2.1, 1.7, 1.5]}}}, "in_rev-vdW-DF2": {"apart": {"CHCHCHCC*": "C to 2 Ni and 1 Si; C to 1 Ni (×3); C to 1 Ni and 1 Si", "CHCHCH*": "C to 1 Ni and 1 Si; C to 1 Ni; C to 2 Ni and 1 Si", "C2*": "C to 2 Ni and 1 Si (×2)"}, "along_the_path": {"before": {"eV_against_the_top_on_the_structures_mesh": -0.85, "parting_C2–C3_Å": 1.46, "bonded": "C to 2 Ni and 1 Si (×2); C to 1 Ni; C to 1 Ni and 1 Si"}, "top": {"eV_against_the_top_on_the_structures_mesh": 0.0, "parting_C2–C3_Å": 2.08, "bonded": "C to 2 Ni and 1 Si (×2); C to 1 Ni; C to 1 Ni and 1 Si"}, "after": {"eV_against_the_top_on_the_structures_mesh": -1.03, "parting_C2–C3_Å": 3.17, "bonded": "C to 2 Ni and 1 Si (×2); C to 1 Ni and 1 Si (×2)"}}, "at_the_top": {"bonds_to_the_slab_Å": {"C1–Ni(s)": [1.89, 1.9], "C1–Si(s)": [2.06], "C2–Ni(s)": [1.89, 2.02], "C2–Si(s)": [2.12], "C3–Ni(s)": [1.91], "C7–Si(s)": [1.95], "C7–Ni(s)": [1.98]}, "own_bonds_Å": {"C1–C2": 1.36, "C3–H4": 1.1, "C3–C5": 1.38, "C5–H6": 1.1, "C5–C7": 1.43, "C7–H8": 1.1}, "bader_charge_e": -1.93, "bader_charges_e": {"C1": -0.59, "C2": -0.52, "C3": -0.2, "H4": 0.05, "C5": 0.01, "H6": 0.04, "C7": -0.74, "H8": 0.04}, "work_function_eV": {"clean": 4.95, "with_it": 4.78}, "d_band_centre_of_the_bonded_atoms_when_clean_eV": -1.48, "largest_move_of_a_slab_atom_Å": 0.66, "wavenumbers_cm-1": "327i 193 223 318 359 393 407 420 451 463 569 653 685 731 880 1005 1116 1220 1242 1301 1400 2966 2984 3011", "structure_Å": "C1 0.00 0.00 0.66; C2 0.83 -1.08 0.76; C3 -0.21 -2.62 1.69; H4 0.39 -3.05 2.50; C5 -1.52 -2.29 2.00; H6 -1.82 -2.58 3.02; C7 -2.51 -1.57 1.26; H8 -3.37 -1.25 1.88; Si(s) 0.49 -0.53 -1.27; Ni(s) -0.07 1.57 -0.41; Ni(s) -1.80 -0.12 0.10; Ni(s) 2.54 -1.02 -0.30; Ni(s) 0.82 -2.85 0.10; Si(s) -3.23 -1.93 -0.51"}}, "run_times": ["a search for a fragment's poses with the learned potential PET-MAD (80 atoms): 1,152 s on 16 vCPUs (AMD EPYC).", "a search for a step's saddles with the learned potential PET-MAD (80 atoms): 1,456 s on 16 vCPUs (AMD EPYC).", "rev-vdW-DF2 search for a saddle and its ends in our DFT code, with the learned potential PET-MAD choosing the steps (80 atoms): 554 s on 16 vCPUs (AMD EPYC).", "rev-vdW-DF2 relaxation of a slab in our DFT code (72 atoms): 23 s on 16 vCPUs (AMD EPYC).", "rev-vdW-DF2 single point on a slab in our DFT code, with a search for lower electronic states, 3 runs (72 to 80 atoms): 21 to 366 s each on 16 vCPUs (AMD EPYC).", "r²SCAN+rVV10 single point on a slab in our DFT code, with a search for lower electronic states, 2 runs (72 to 80 atoms): 89 to 204 s each on 16 vCPUs (AMD EPYC).", "optB88-vdW single point on a slab in our DFT code, with a search for lower electronic states, 2 runs (72 to 80 atoms): 32 to 45 s each on 16 vCPUs (AMD EPYC).", "RPBE single point on a slab in our DFT code, with a search for lower electronic states, 2 runs (72 to 80 atoms): 26 to 54 s each on 16 vCPUs (AMD EPYC).", "searches for saddles and their ends with a learned potential, and not DFT (80 atoms): 20 s on one shared H100.", "rev-vdW-DF2 force constants of an adsorbate by finite differences in our DFT code, 2 runs (80 atoms): 443 to 641 s each on 16 vCPUs (AMD EPYC)."]}